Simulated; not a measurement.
{"formula": "Be(IO3)2", "space_group": "C2/c", "property": "spin–orbit splittings at the band edges", "method": {"name": "r²SCAN with spin–orbit coupling", "program": "dft", "known_error": "In our tests on 11 semiconductors with no atom heavier than tellurium, r²SCAN's split-off energies were typically 5% under the measured ones (in Carrier and Wei, arXiv:cond-mat/0403409), while its gaps are usually too narrow, and its spin splittings have had only one test against measurement (Sakano et al., arXiv:1205.3005)."}, "notes": ["The bands, and so the gap, were made self-consistent with spin–orbit coupling, with no atom moved.", "The crystal has an inversion, which with time reversal keeps every level twofold, so no band's spins are split.", "Coordinates of k are in the reciprocal axes of the conventional cell.", "The remaining notes are on the crystal's structure and ground state.", "The gap in r²SCAN+rVV10 is typically 20 to 30% too narrow, by our tests."], "values": {"r²SCAN_gap_without_the_coupling_eV": 3.96, "r²SCAN_gap_with_the_coupling_eV": 3.91, "valence_top_at": "Γ", "conduction_bottom_at": "zone-boundary point k = (0.5, 0.5, −0.5)", "valence_spin_splitting_meV": 0, "valence_spin_splitting_coefficient_α_eV_Å": 0, "conduction_spin_splitting_meV": 0, "conduction_spin_splitting_coefficient_α_eV_Å": 0}, "structure": {"cell": {"a": 8.868, "b": 13.94, "c": 4.609, "beta": 111.81}, "sites": [["Be", "4e", 0, 0.1944, 0.25], ["I", "8f", 0.1909, 0.382, 0.2235], ["O", "8f", 0.094, 0.1256, 0.5455], ["O", "8f", 0.1335, 0.2564, 0.1643], ["O", "8f", 0.1228, 0.4123, 0.5399]], "relaxed_in": "r²SCAN+rVV10", "starting_structure": "a calculated one from the Alexandria database"}, "ground_state": {"method": "r²SCAN+rVV10", "program": "dft", "energy_above_hull_meV_per_atom": 15, "magnetic_order": "none"}, "notes_on_the_results": {"notes": ["Without the coupling, neither edge is a threefold level that lies clear of the other bands, so no split-off energy is given."]}, "run_times": {"this_property": ["r²SCAN single point (18 atoms, 45 k-points): 32 s on 4 vCPUs (Intel Xeon).", "r²SCAN single point (18 atoms, 160 k-points): 14 s on 16 vCPUs (Intel Xeon).", "r²SCAN single point with band energies (18 atoms, 45 k-points, bands at 99 k-points): 16 s on 16 vCPUs (Intel Xeon).", "r²SCAN single point with band energies (18 atoms, 45 k-points, bands at 28 k-points): 29 s on 4 vCPUs (Intel Xeon).", "r²SCAN+SOC single point with band energies (18 atoms, 45 k-points, with a search for the band edges over many further k-points): 22 s on 16 vCPUs (Intel Xeon).", "Together these used 18 vCPU-minutes."]}}